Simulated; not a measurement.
{"formula": "B4C", "space_group": "R-3m", "property": "the elastic constants, and the bulk, shear and Young's moduli, in a hybrid", "method": {"name": "small strains in a hybrid, starting from the crystal as relaxed in HSEsol", "program": "dft", "run_in": "HSEsol", "as_run": ["The DFT code strained the relaxed crystal in HSEsol. Its stresses are corrected for a coarse k-mesh by runs of r²SCAN."], "in_general": "The crystal is strained slightly along each independent direction, in the hybrid that relaxed it and its own magnetic order. Each cell's atoms are relaxed on a coarse k-mesh, and r²SCAN's change of stress on a fine one corrects for that, except in a magnetic or correlated insulator, or where a strain nearly closes r²SCAN's gap. The moduli are Hill's means at 0 K. The DFT code relaxes the crystal and each strained cell's atoms, and gives the stresses. Our own scripts combine them and fit the constants.", "caveats": ["This is the ideal B₁₂(CCC) structure that was first published. Real boron carbide has mostly B₁₁C icosahedra and C–B–C chains, and a model of that is calculated apart."]}, "notes": ["The DFT code strained the relaxed crystal in HSEsol. Its stresses are corrected for a coarse k-mesh by runs of r²SCAN."], "structure": {"cell": {"a": 5.599, "c": 12.01}, "sites": [["B", "18h", 0.1079, 0.8921, 0.3862], ["B", "18h", 0.1657, 0.8343, 0.1404], ["C", "3a", 0, 0, 0], ["C", "6c", 0, 0, 0.11]], "relaxed_in": "HSEsol", "starting_structure": "a calculated one from the Materials Project"}, "values": {"bulk_modulus_in_GPa": 244, "shear_modulus_in_GPa": 188, "Young's_modulus_in_GPa": 449}, "notes_on_the_results": {"notes": ["Elastic constants in GPa (atoms relaxed under strains of about 1%, x along a and y in the plane of a and b): C₁₁ = 535, C₁₂ = 126, C₁₃ = 79.2, C₃₃ = 558, C₄₄ = 155, C₁₄ = 22.1.", "A polycrystal, by Hill's mean: bulk modulus 244 GPa, shear modulus 188 GPa, Young's modulus 449 GPa, Poisson's ratio 0.19.", "Held at the hybrid's lattice and not its own, and with its atoms relaxed, r²SCAN gives a bulk modulus of 249 GPa and a shear modulus of 190 GPa."]}, "run_times": {"this_calculation": ["r²SCAN relaxation in a fixed cell for the elastic constants, 5 runs (15 atoms, 243 k-points): from 4 s (4 steps) to 11 s (5 steps) on 16 vCPUs, summing to 40 s.", "HSEsol relaxation in a fixed cell for the elastic constants, 4 runs (15 atoms, 50 k-points): from 28 s (3 steps) to 35 s (4 steps) on 16 vCPUs, summing to 2.1 min.", "r²SCAN single point for the elastic constants, 8 runs (15 atoms): from 2 s (50 k-points) to 5 s (243 k-points) on 4 vCPUs (AMD EPYC), summing to 28 s.", "Together these used 46 vCPU-minutes."]}}